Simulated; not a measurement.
{"material": "monolayer h-BN on Ag(100)", "family": "monolayer boron nitride on conductors", "design": {"channel": "h-BN", "contact": "Ag", "face": "(100)"}, "system": "monolayer h-BN on Ag(100)", "channel": "h-BN", "contact": "Ag", "contact_structure": "fcc", "contact_face": "(100)", "method": "One unstrained sheet on a slab of the contact, relaxed in r²SCAN+rVV10 by our DFT code, with 0.1 eV of Gaussian smearing, from a structure that the learned potential PET-MAD had chosen and relaxed. The free sheet's HSE06 band edges, with spin–orbit shifts from r²SCAN in VASP, are placed by the electrostatic potential at the sheet's innermost atoms. The values are the cells' weighted mean.", "check_against_measurements": {"summary": "Against published spectra on nine clean conductors (graphite, and faces of Cu, Ni, Pt, Ir, Rh and Ru, such as those of Fernandez et al.), the hole barriers were all too low, by 0.49 eV on average. The change from one contact to another was 0.40 eV off (root mean square), against 0.93 for predicting no change, or 0.39 against 0.52 without Ni. Rh counts at the upper of its two bands, and Ru at an upper band that was read by eye from a figure of Brugger et al. (2008). With the value that they state, the change is 1.14 eV off, against 1.44. A tenth measured contact gave no result. The other properties, the metallic compounds and the layered conductors but graphite weren't compared. These figures are from single relaxations, with no second start close to the contact.", "properties": {"hole barrier": {"bar": "missed, with an error in a change of 1.14 eV if Ru counts at its source's own value, against a bar of 0.40 and 1.44 for predicting no change, though the least resolved change rests on the 0.40 eV that its upper band gives", "least_change_taken_as_resolved": "0.4 eV"}}}, "known_limit": "A grown sheet's large moiré, with its tightly and loosely bound regions, isn't represented. Free h-BN's calculated conduction edge lies at Γ and near the vacuum level, so it is probably a diffuse state outside the sheet, which a contact would move. It was shifted rigidly all the same. The barrier to the sheet's own band at K is about 0.5 eV higher.", "limits": "This is an ideal, clean and static contact to an undoped sheet, unlike a metal that is evaporated straight onto one. The free sheet's edges are moved rigidly, which leaves out the contact's screening of the gap and the mixing of their states. Barriers read from transistors can be far lower. Only pure Fe, Co and Ni have spin, and no charge density wave is looked for, though a contact's free top layer can relax into one. The sheet can shift one thin slab's work function by up to about 0.3 eV.", "definitions": "The electron barrier is the sheet's conduction edge less the Fermi level, and the hole barrier the Fermi level less its valence edge. The spacing is between the two facing planes of atoms. The work of separation parts the two without letting either relax.", "free_sheet": {"structure": "honeycomb", "lattice_A": [2.499, 2.499], "ionisation_energy_eV": 6.576, "electron_affinity_eV": 0.955}, "values": {"electron_barrier_eV": 2.436, "hole_barrier_eV": 3.185, "work_function_of_slab_underside_eV": 4.286, "vacuum_level_change_on_adding_sheet_eV": -0.785, "rigid_work_of_separation_J_per_m2": 0.399, "spacing_between_outer_planes_A": 3.243}, "cells": [{"contact_thickness": "5 planes", "contact_strains": [0.0075, -0.0305], "area_A2": 81.15, "weight": 0.5, "values": {"electron_barrier_eV": 2.402, "hole_barrier_eV": 3.219, "work_function_of_slab_underside_eV": 4.252, "vacuum_level_change_on_adding_sheet_eV": -0.785, "rigid_work_of_separation_J_per_m2": 0.401, "spacing_between_outer_planes_A": 3.235}, "largest_force_eV_per_A": 0.012, "structure_from_learned_potential": {"cell_A": [[-2.499, 8.658, 0.0], [-8.748, -2.165, 0.0], [0.0, 0.0, 25.722]], "symbols": ["B", "N", "B", "N", "B", "N", "B", "N", "B", "N", "B", "N", "B", "N", "B", "N", "B", "N", "B", "N", "B", "N", "B", "N", "B", "N", "B", "N", "B", "N", "Ag", "Ag", "Ag", "Ag", "Ag", "Ag", "Ag", "Ag", "Ag", "Ag", "Ag", "Ag", "Ag", "Ag", "Ag", "Ag", "Ag", "Ag", "Ag", "Ag", "Ag", "Ag", "Ag", "Ag", "Ag", "Ag", "Ag", "Ag", "Ag", "Ag", "Ag", "Ag", "Ag", "Ag", "Ag", "Ag", "Ag", "Ag", "Ag", "Ag", "Ag", "Ag", "Ag", "Ag", "Ag", "Ag", "Ag", "Ag", "Ag", "Ag"], "positions_A": [[-15.402, 3.689, 18.721], [-15.403, 5.132, 18.719], [-16.651, 5.853, 18.715], [-16.652, 7.296, 18.716], [-17.901, 8.017, 18.714], [-17.902, 9.46, 18.714], [-12.905, 3.688, 18.713], [-12.903, 5.131, 18.709], [-14.154, 5.854, 18.715], [-14.153, 7.297, 18.713], [-15.403, 8.019, 18.718], [-15.403, 9.462, 18.717], [-16.652, 10.184, 18.722], [-16.653, 11.626, 18.72], [-10.404, 3.687, 18.71], [-10.403, 5.131, 18.709], [-11.654, 5.852, 18.71], [-11.654, 7.295, 18.706], [-12.904, 8.016, 18.709], [-12.903, 9.46, 18.704], [-14.154, 10.181, 18.71], [-14.153, 11.624, 18.706], [-7.904, 3.688, 18.711], [-7.905, 5.131, 18.711], [-9.154, 5.852, 18.708], [-9.154, 7.295, 18.708], [-10.404, 8.017, 18.707], [-10.403, 9.46, 18.709], [-11.653, 10.181, 18.708], [-11.653, 11.624, 18.711], [-4.865, 7.14, 15.361], [-3.245, 4.764, 15.362], [-1.622, 2.385, 15.364], [0.003, 0.006, 15.354], [-7.242, 5.627, 15.359], [-5.614, 3.24, 15.353], [-3.987, 0.858, 15.354], [-9.619, 4.114, 15.356], [-7.995, 1.733, 15.357], [-6.37, -0.646, 15.359], [-2.0, 0.433, 13.304], [-2.874, 6.71, 13.304], [-1.25, 4.329, 13.304], [-8.373, -0.216, 13.304], [-4.374, -1.082, 13.304], [-5.249, 5.195, 13.304], [-3.624, 2.814, 13.304], [-9.248, 6.061, 13.304], [-7.623, 3.68, 13.304], [-5.999, 1.299, 13.304], [-1.625, 2.381, 11.188], [0.0, 0.0, 11.188], [-9.623, 4.113, 11.188], [-7.998, 1.732, 11.188], [-3.999, 0.866, 11.188], [-4.874, 7.143, 11.188], [-3.249, 4.762, 11.188], [-6.374, -0.649, 11.188], [-7.248, 5.628, 11.188], [-5.624, 3.247, 11.188], [-1.25, 4.329, 9.067], [-8.373, -0.216, 9.067], [-9.248, 6.061, 9.067], [-7.623, 3.68, 9.067], [-3.624, 2.814, 9.067], [-2.0, 0.433, 9.067], [-2.874, 6.71, 9.067], [-5.999, 1.299, 9.067], [-4.374, -1.082, 9.067], [-5.249, 5.195, 9.067], [-9.623, 4.113, 7.0], [-7.998, 1.732, 7.0], [-6.374, -0.649, 7.0], [-7.248, 5.628, 7.0], [-3.249, 4.762, 7.0], [-1.625, 2.381, 7.0], [-2.499, 8.658, 7.0], [-5.624, 3.247, 7.0], [-3.999, 0.866, 7.0], [-4.874, 7.143, 7.0]]}, "structure_after_dft": {"cell_A": [[-2.499, 8.658, 0.0], [-8.748, -2.165, 0.0], [0.0, 0.0, 25.722]], "symbols": ["B", "N", "B", "N", "B", "N", "B", "N", "B", "N", "B", "N", "B", "N", "B", "N", "B", "N", "B", "N", "B", "N", "B", "N", "B", "N", "B", "N", "B", "N", "Ag", "Ag", "Ag", "Ag", "Ag", "Ag", "Ag", "Ag", "Ag", "Ag", "Ag", "Ag", "Ag", "Ag", "Ag", "Ag", "Ag", "Ag", "Ag", "Ag", "Ag", "Ag", "Ag", "Ag", "Ag", "Ag", "Ag", "Ag", "Ag", "Ag", "Ag", "Ag", "Ag", "Ag", "Ag", "Ag", "Ag", "Ag", "Ag", "Ag", "Ag", "Ag", "Ag", "Ag", "Ag", "Ag", "Ag", "Ag", "Ag", "Ag"], "positions_A": [[-15.403, 3.688, 18.621], [-15.404, 5.13, 18.637], [-16.652, 5.852, 18.615], [-16.654, 7.295, 18.63], [-17.902, 8.016, 18.607], [-17.903, 9.459, 18.62], [-12.906, 3.686, 18.599], [-12.906, 5.129, 18.595], [-14.156, 5.851, 18.61], [-14.155, 7.294, 18.612], [-15.405, 8.017, 18.618], [-15.404, 9.459, 18.626], [-16.653, 10.182, 18.622], [-16.654, 11.624, 18.636], [-10.405, 3.687, 18.575], [-10.405, 5.13, 18.587], [-11.655, 5.85, 18.577], [-11.655, 7.294, 18.578], [-12.905, 8.014, 18.58], [-12.905, 9.458, 18.574], [-14.156, 10.179, 18.587], [-14.155, 11.623, 18.58], [-7.905, 3.687, 18.599], [-7.906, 5.13, 18.608], [-9.155, 5.852, 18.59], [-9.156, 7.295, 18.597], [-10.405, 8.017, 18.58], [-10.405, 9.46, 18.59], [-11.655, 10.181, 18.574], [-11.655, 11.624, 18.588], [-4.875, 7.142, 15.367], [-3.252, 4.764, 15.368], [-1.629, 2.386, 15.366], [-0.004, 0.004, 15.362], [-7.247, 5.624, 15.367], [-5.623, 3.245, 15.366], [-3.999, 0.864, 15.366], [-9.624, 4.112, 15.36], [-7.996, 1.727, 15.361], [-6.371, -0.655, 15.365], [-2.0, 0.433, 13.328], [-2.874, 6.71, 13.328], [-1.25, 4.329, 13.328], [-8.373, -0.216, 13.328], [-4.374, -1.082, 13.328], [-5.249, 5.195, 13.328], [-3.624, 2.814, 13.328], [-9.248, 6.061, 13.328], [-7.623, 3.68, 13.328], [-5.999, 1.299, 13.328], [-1.625, 2.381, 11.249], [0.0, 0.0, 11.249], [-9.623, 4.113, 11.249], [-7.998, 1.732, 11.249], [-3.999, 0.866, 11.249], [-4.874, 7.143, 11.249], [-3.249, 4.762, 11.249], [-6.374, -0.649, 11.249], [-7.248, 5.628, 11.249], [-5.624, 3.247, 11.249], [-1.25, 4.329, 9.17], [-8.373, -0.216, 9.17], [-9.248, 6.061, 9.17], [-7.623, 3.68, 9.17], [-3.624, 2.814, 9.17], [-2.0, 0.433, 9.17], [-2.874, 6.71, 9.17], [-5.999, 1.299, 9.17], [-4.374, -1.082, 9.17], [-5.249, 5.195, 9.17], [-9.623, 4.113, 7.133], [-7.998, 1.732, 7.133], [-6.374, -0.649, 7.133], [-7.248, 5.628, 7.133], [-3.249, 4.762, 7.133], [-1.625, 2.381, 7.133], [-2.499, 8.658, 7.133], [-5.624, 3.247, 7.133], [-3.999, 0.866, 7.133], [-4.874, 7.143, 7.133]]}}, {"contact_thickness": "6 planes", "contact_strains": [0.0075, -0.0305], "area_A2": 81.15, "weight": 0.5, "values": {"electron_barrier_eV": 2.47, "hole_barrier_eV": 3.151, "work_function_of_slab_underside_eV": 4.321, "vacuum_level_change_on_adding_sheet_eV": -0.785, "rigid_work_of_separation_J_per_m2": 0.398, "spacing_between_outer_planes_A": 3.252}, "largest_force_eV_per_A": 0.009, "structure_from_learned_potential": {"cell_A": [[-2.499, 8.658, 0.0], [-8.748, -2.165, 0.0], [0.0, 0.0, 27.829]], "symbols": ["B", "N", "B", "N", "B", "N", "B", "N", "B", "N", "B", "N", "B", "N", "B", "N", "B", "N", "B", "N", "B", "N", "B", "N", "B", "N", "B", "N", "B", "N", "Ag", "Ag", "Ag", "Ag", "Ag", "Ag", "Ag", "Ag", "Ag", "Ag", "Ag", "Ag", "Ag", "Ag", "Ag", "Ag", "Ag", "Ag", "Ag", "Ag", "Ag", "Ag", "Ag", "Ag", "Ag", "Ag", "Ag", "Ag", "Ag", "Ag", "Ag", "Ag", "Ag", "Ag", "Ag", "Ag", "Ag", "Ag", "Ag", "Ag", "Ag", "Ag", "Ag", "Ag", "Ag", "Ag", "Ag", "Ag", "Ag", "Ag", "Ag", "Ag", "Ag", "Ag", "Ag", "Ag", "Ag", "Ag", "Ag", "Ag"], "positions_A": [[-15.404, 3.694, 20.829], [-15.405, 5.137, 20.827], [-16.653, 5.858, 20.823], [-16.654, 7.301, 20.824], [-17.903, 8.022, 20.821], [-17.904, 9.466, 20.822], [-12.907, 3.693, 20.821], [-12.905, 5.136, 20.816], [-14.156, 5.859, 20.823], [-14.155, 7.302, 20.82], [-15.405, 8.025, 20.826], [-15.405, 9.467, 20.825], [-16.654, 10.189, 20.83], [-16.655, 11.631, 20.829], [-10.406, 3.692, 20.816], [-10.405, 5.136, 20.815], [-11.656, 5.857, 20.816], [-11.656, 7.3, 20.811], [-12.906, 8.021, 20.816], [-12.905, 9.465, 20.81], [-14.156, 10.186, 20.817], [-14.155, 11.629, 20.813], [-7.906, 3.693, 20.819], [-7.907, 5.136, 20.819], [-9.156, 5.858, 20.815], [-9.156, 7.301, 20.814], [-10.406, 8.022, 20.812], [-10.405, 9.465, 20.815], [-11.655, 10.187, 20.814], [-11.655, 11.63, 20.818], [-4.866, 7.14, 17.47], [-3.245, 4.764, 17.472], [-1.623, 2.386, 17.473], [0.002, 0.007, 17.462], [-7.243, 5.628, 17.468], [-5.615, 3.241, 17.462], [-3.989, 0.859, 17.463], [-9.62, 4.116, 17.464], [-7.996, 1.734, 17.465], [-6.37, -0.645, 17.467], [-2.0, 0.433, 15.413], [-2.874, 6.71, 15.413], [-1.25, 4.329, 15.413], [-8.373, -0.216, 15.413], [-4.374, -1.082, 15.413], [-5.249, 5.195, 15.413], [-3.624, 2.814, 15.413], [-9.248, 6.061, 15.413], [-7.623, 3.68, 15.413], [-5.999, 1.299, 15.413], [-1.625, 2.381, 13.302], [0.0, 0.0, 13.302], [-9.623, 4.113, 13.302], [-7.998, 1.732, 13.302], [-3.999, 0.866, 13.302], [-4.874, 7.143, 13.302], [-3.249, 4.762, 13.302], [-6.374, -0.649, 13.302], [-7.248, 5.628, 13.302], [-5.624, 3.247, 13.302], [-1.25, 4.329, 11.184], [-8.373, -0.216, 11.184], [-9.248, 6.061, 11.184], [-7.623, 3.68, 11.184], [-3.624, 2.814, 11.184], [-2.0, 0.433, 11.184], [-2.874, 6.71, 11.184], [-5.999, 1.299, 11.184], [-4.374, -1.082, 11.184], [-5.249, 5.195, 11.184], [-9.623, 4.113, 9.068], [-7.998, 1.732, 9.068], [-6.374, -0.649, 9.068], [-7.248, 5.628, 9.068], [-3.249, 4.762, 9.068], [-1.625, 2.381, 9.068], [-2.499, 8.658, 9.068], [-5.624, 3.247, 9.068], [-3.999, 0.866, 9.068], [-4.874, 7.143, 9.068], [-9.248, 6.061, 7.0], [-7.623, 3.68, 7.0], [-5.999, 1.299, 7.0], [-4.374, -1.082, 7.0], [-2.874, 6.71, 7.0], [-1.25, 4.329, 7.0], [-8.373, -0.216, 7.0], [-5.249, 5.195, 7.0], [-3.624, 2.814, 7.0], [-2.0, 0.433, 7.0]]}, "structure_after_dft": {"cell_A": [[-2.499, 8.658, 0.0], [-8.748, -2.165, 0.0], [0.0, 0.0, 27.829]], "symbols": ["B", "N", "B", "N", "B", "N", "B", "N", "B", "N", "B", "N", "B", "N", "B", "N", "B", "N", "B", "N", "B", "N", "B", "N", "B", "N", "B", "N", "B", "N", "Ag", "Ag", "Ag", "Ag", "Ag", "Ag", "Ag", "Ag", "Ag", "Ag", "Ag", "Ag", "Ag", "Ag", "Ag", "Ag", "Ag", "Ag", "Ag", "Ag", "Ag", "Ag", "Ag", "Ag", "Ag", "Ag", "Ag", "Ag", "Ag", "Ag", "Ag", "Ag", "Ag", "Ag", "Ag", "Ag", "Ag", "Ag", "Ag", "Ag", "Ag", "Ag", "Ag", "Ag", "Ag", "Ag", "Ag", "Ag", "Ag", "Ag", "Ag", "Ag", "Ag", "Ag", "Ag", "Ag", "Ag", "Ag", "Ag", "Ag"], "positions_A": [[-15.404, 3.694, 20.739], [-15.406, 5.136, 20.755], [-16.654, 5.858, 20.734], [-16.655, 7.301, 20.749], [-17.904, 8.022, 20.727], [-17.905, 9.465, 20.739], [-12.908, 3.692, 20.719], [-12.907, 5.135, 20.716], [-14.157, 5.857, 20.73], [-14.156, 7.3, 20.732], [-15.406, 8.023, 20.738], [-15.406, 9.465, 20.746], [-16.655, 10.187, 20.741], [-16.655, 11.63, 20.754], [-10.407, 3.693, 20.696], [-10.406, 5.136, 20.707], [-11.657, 5.856, 20.698], [-11.656, 7.3, 20.7], [-12.907, 8.02, 20.702], [-12.906, 9.464, 20.698], [-14.157, 10.185, 20.709], [-14.156, 11.629, 20.703], [-7.907, 3.693, 20.719], [-7.907, 5.136, 20.727], [-9.157, 5.858, 20.71], [-9.157, 7.301, 20.717], [-10.407, 8.023, 20.701], [-10.407, 9.466, 20.711], [-11.656, 10.187, 20.696], [-11.656, 11.63, 20.709], [-4.876, 7.143, 17.471], [-3.253, 4.764, 17.472], [-1.629, 2.386, 17.47], [-0.004, 0.003, 17.466], [-7.247, 5.624, 17.471], [-5.623, 3.245, 17.471], [-4.0, 0.865, 17.471], [-9.624, 4.112, 17.464], [-7.996, 1.727, 17.466], [-6.371, -0.655, 17.47], [-2.0, 0.433, 15.418], [-2.874, 6.71, 15.418], [-1.25, 4.329, 15.418], [-8.373, -0.216, 15.418], [-4.374, -1.082, 15.418], [-5.249, 5.195, 15.418], [-3.624, 2.814, 15.418], [-9.248, 6.061, 15.418], [-7.623, 3.68, 15.418], [-5.999, 1.299, 15.418], [-1.625, 2.381, 13.327], [0.0, 0.0, 13.327], [-9.623, 4.113, 13.327], [-7.998, 1.732, 13.327], [-3.999, 0.866, 13.327], [-4.874, 7.143, 13.327], [-3.249, 4.762, 13.327], [-6.374, -0.649, 13.327], [-7.248, 5.628, 13.327], [-5.624, 3.247, 13.327], [-1.25, 4.329, 11.247], [-8.373, -0.216, 11.247], [-9.248, 6.061, 11.247], [-7.623, 3.68, 11.247], [-3.624, 2.814, 11.247], [-2.0, 0.433, 11.247], [-2.874, 6.71, 11.247], [-5.999, 1.299, 11.247], [-4.374, -1.082, 11.247], [-5.249, 5.195, 11.247], [-9.623, 4.113, 9.156], [-7.998, 1.732, 9.156], [-6.374, -0.649, 9.156], [-7.248, 5.628, 9.156], [-3.249, 4.762, 9.156], [-1.625, 2.381, 9.156], [-2.499, 8.658, 9.156], [-5.624, 3.247, 9.156], [-3.999, 0.866, 9.156], [-4.874, 7.143, 9.156], [-9.248, 6.061, 7.106], [-7.623, 3.68, 7.106], [-5.999, 1.299, 7.106], [-4.374, -1.082, 7.106], [-2.874, 6.71, 7.106], [-1.25, 4.329, 7.106], [-8.373, -0.216, 7.106], [-5.249, 5.195, 7.106], [-3.624, 2.814, 7.106], [-2.0, 0.433, 7.106]]}}], "notes_on_the_results": {"notes": ["in the first cell, a second start, pressed to 2.2 Å from the contact, found no lower minimum close to it", "in the second cell, a second start, pressed to 2.2 Å from the contact, found no lower minimum close to it"]}, "run_times": ["starting structure from the learned potential PET-MAD, 2 runs (80 to 90 atoms): 42 to 53 s each on 16 vCPUs (AMD EPYC).", "r²SCAN+rVV10 relaxation in our DFT code, 4 runs (80 to 90 atoms): 305 to 1,849 s each on 16 vCPUs (AMD EPYC, Intel Xeon).", "r²SCAN+rVV10 single point in our DFT code, 2 runs (80 to 90 atoms): 115 to 130 s each on 60 vCPUs (AMD EPYC, Intel Xeon).", "r²SCAN+rVV10 single points on the whole and its two parts in our DFT code, 2 runs (80 to 90 atoms): 108 to 144 s each on 16 vCPUs (AMD EPYC)."]}